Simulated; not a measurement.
{"formula": "Sr2PtHfO6", "space_group": "P2_1/c", "property": "refractive index and optical absorption", "method": {"name": "r²SCAN by independent particles, moved to HSE06's gap, without excitons, local fields, phonons or spin–orbit coupling", "program": "dft", "known_error": "In our tests on 54 crystals with direct gaps over 1.2 eV, it missed the refractive index measured below the gap by 3% on average, while Abbe numbers were about a quarter too high, and absorption near the edge was often only half the measured."}, "notes": ["If p, d or f levels of Pt form a band edge, spin–orbit coupling mixes them, which can brighten a weak or forbidden transition, though not one that parity forbids.", "If this gap lies between the filled and the empty d levels of Pt, excitations within that shell can absorb light far below it.", "The onsets share the error of HSE06's gap. We have no test on such crystals, and in our tests on nine compounds of Pd, Pt or Ir without moments, none an oxide, fluoride or chloride, HSE06 missed the measured gap by 0.3 eV on average, either way.", "The remaining notes are on the crystal's structure and ground state.", "In our tests on compounds of Rh, Ir, Pd, Pt or Au with oxygen or a halogen, the gap in r²SCAN was typically 30 to 50% narrower than HSE06's, which may itself be too wide."], "structure": {"cell": {"a": 5.694, "b": 5.668, "c": 9.832, "beta": 125.3}, "sites": [["Sr", "4e", 0.2453, 0.0197, 0.749], ["Pt", "2a", 0, 0, 0], ["Hf", "2d", 0.5, 0, 0.5], ["O", "4e", 0.1914, 0.2265, 0.4705], ["O", "4e", 0.2428, 0.7209, 0.4697], ["O", "4e", 0.3043, 0.007, 0.2471]], "relaxed_in": "r²SCAN", "starting_structure": "a guess, made by putting other elements into another crystal's structure, and relaxing or resizing it with learned potentials"}, "values": {"refractive_index_at_long_wavelengths": 2.15, "electronic_permittivity": 4.61, "refractive_index_at_589_nm": 2.21, "birefringence_at_long_wavelengths": 0.009, "birefringence_at_589_nm": 0.009, "abbe_number": 26, "onset_of_direct_absorption_at_1_per_μm_eV": 3.78, "onset_above_band_gap_eV": 0.25, "onset_of_direct_absorption_at_10_per_μm_eV": 4.41, "direct_absorption_at_589_nm_per_μm": 0, "efficiency_of_an_ideal_solar_cell_0.5_μm_thick_by_direct_absorption_percent": 0.4}, "ground_state": {"method": "r²SCAN", "program": "dft", "energy_above_hull_meV_per_atom": 0, "magnetic_order": "none"}, "notes_on_the_results": {"notes": ["Every transition is moved up by 1.32 eV, which makes the least direct gap 3.54 eV, as in HSE06. That is also its band gap, to within 0.02 eV.", "The transition across r²SCAN's least direct gap, at Γ, is forbidden or nearly so: its Kane energy 2|p|²/m is under 0.01 eV. The first transition at that point whose mean Kane energy is 1 eV or more lies 1.52 eV higher.", "The polarisations' onsets lie close together: their spread, from where one reaches 1 per μm to where all do, is 0.03 eV.", "Up to 11 eV, the mean ε₂, smoothed by 0.1 eV, has peaks of 1.8 at 4.9 eV, 6.2 at 7.3 eV and 6.8 at 8.4 eV.", "Spin–orbit coupling, which is left out, narrows the band gap by 0.08 eV, but hardly changes the least direct one."]}, "run_times": {"this_property": ["HSE06 single point with band energies (20 atoms, 32 k-points, bands at 2 k-points): 29 s on 16 vCPUs (AMD EPYC).", "r²SCAN single point with independent-particle optics (20 atoms, 72 k-points, 36-point k-mesh for the optics, 198 bands, k·p interpolation between the k-points): 75 s on 4 vCPUs (AMD EPYC).", "r²SCAN single point with independent-particle optics (20 atoms, 72 k-points, 1 k-point for the optics, 69 empty bands): 41 s on 4 vCPUs (AMD EPYC).", "Together these used 15 vCPU-minutes."]}}